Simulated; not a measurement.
{"formula": "Na2Ti3O7", "space_group": "P2_1/m", "property": "the optical frequencies, with the atoms that move in each", "method": {"name": "lattice dynamics at Γ, starting from the crystal as relaxed in PBE", "program": "our DFT code", "run_in": "PBE", "as_run": ["Our DFT code calculated the vibrations at Γ by perturbation theory in PBE, for the relaxed crystal."], "in_general": "The harmonic frequencies at the zone centre of the primitive cell are calculated in the ground state's own method and magnetic order, for a metal or an insulator. They leave out the longitudinal shift, anharmonicity and the rest of the zone, so they can't show that a crystal is stable. Against 15 or more crystals' measurements, r²SCAN's and HSE06's highest frequency was typically 2 or 3% off, more if soft. Our DFT code gives the force constants, or VASP the forces on displaced atoms, from which our own scripts take them. The scripts impose the crystal's symmetry and the acoustic sum rule, and find the modes."}, "notes": ["Our DFT code calculated the vibrations at Γ by perturbation theory in PBE, for the relaxed crystal."], "structure": {"cell": {"a": 8.652, "b": 3.812, "c": 9.237, "beta": 101.69}, "sites": [["Na", "2e", 0.0002, 0.25, 0.1573], ["Na", "2e", 0.1809, 0.25, 0.5906], ["Ti", "2e", 0.532, 0.25, 0.2791], ["Ti", "2e", 0.6469, 0.25, 0.9843], ["Ti", "2e", 0.7473, 0.25, 0.6742], ["O", "2e", 0.3058, 0.25, 0.3183], ["O", "2e", 0.415, 0.25, 0.0441], ["O", "2e", 0.5138, 0.25, 0.7529], ["O", "2e", 0.6511, 0.25, 0.4606], ["O", "2e", 0.7183, 0.25, 0.186], ["O", "2e", 0.8234, 0.25, 0.9081], ["O", "2e", 0.942, 0.25, 0.654]], "relaxed_in": "PBE", "starting_structure": "a measured one from the Crystallography Open Database"}, "values": {"lowest_optical_vibration_at_Γ_in_cm⁻¹": 62, "highest_vibration_at_Γ_without_the_longitudinal_shift_in_cm⁻¹": 871}, "notes_on_the_results": {"notes": ["Optical vibrations at Γ in cm⁻¹, each with the element that has the largest share of its kinetic energy: 62 (86% Na), 63 (90% Na), 96 (38% Na), 101 (64% Ti), 108 (87% Na), 111 (64% Na), 112 (66% Na), 113 (78% Na), 130 (72% Na), 142 (40% Na), 145 (53% O), 145 (48% Ti), 146 (68% Na), 161 (76% Ti), 161 (37% Na), 176 (54% Na), 181 (67% Ti), 181 (73% Ti), 184 (48% Na), 203 (60% Na), 208 (44% Na), 210 (80% O), 214 (53% Ti), 214 (60% O), 214 (87% O), 241 (64% O), 242 (36% Na), 243 (65% O), 245 (72% O), 263 (49% Ti), 264 (71% O), 265 (55% Ti), 270 (57% O), 272 (80% O), 272 (73% O), 276 (74% O), 284 (57% O), 286 (77% O), 294 (54% O), 302 (79% O), 309 (73% O), 316 (56% O), 333 (86% O), 358 (85% O), 359 (86% O), 373 (91% O), 382 (66% O), 398 (90% O), 419 (89% O), 430 (91% O), 438 (95% O), 453 (89% O), 458 (83% O), 471 (84% O), 476 (95% O), 520 (74% O), 531 (77% O), 537 (97% O), 545 (72% O), 579 (99% O), 605 (99% O), 639 (67% O), 656 (69% O), 692 (89% O), 713 (89% O), 786 (79% O), 804 (80% O), 854 (77% O), 871 (82% O). In a polar crystal these are the transverse frequencies.", "Each element's frequency in cm⁻¹, if one of its atoms moved in every primitive cell, all in step, with the other atoms held, as a root mean square over sites and directions: Na 159, Ti 334 and O 443. That leaves out the forces between an atom and its own copies, the nearest 3.8 Å away, so an atom that moved alone could be far faster. The root mean square of all the frequencies at Γ, with the three acoustic ones as zero, is 383 cm⁻¹."]}, "run_times": {"this_calculation": ["Our DFT code, PBE DFPT Γ-point phonons with their ground state (24 atoms, 36 k-points): 4.0 min on 16 vCPUs (AMD EPYC)."]}}